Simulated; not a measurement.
{"formula": "Ba3Sr5", "space_group": "Cmmm", "property": "Bader charges", "method": {"name": "r²SCAN, with Bader's analysis of the density", "program": "our DFT code", "known_error": "In our tests on over 100 crystals, our DFT code's and VASP's mean charges of an element differed by 0.01 e in the median, and by about 0.3 e at most, in perchlorates, where our DFT code's match a calculation with all the electrons."}, "notes": ["Sites are numbered by element in the order of the structure's list, and are given only where an element's atoms differ by 0.05 e or more.", "A Bader charge is not an oxidation state: in a salt it's usually smaller, and in an alloy it also counts how the atoms share the space.", "Our own script averages the atoms' charges, and gives any maximum of the density on a bond between two like atoms of a non-metal or metalloid to those atoms.", "Electrons between the atoms, as in an electride, count as an atom's unless the density has a maximum there."], "values": {"mean_charges_e": {"Ba": 0.42, "Sr": -0.25}, "charges_of_unlike_sites_e": {"Ba1": 0.33, "Ba2": 0.46, "Sr1": -0.04, "Sr2": -0.3, "Sr3": -0.31}, "mean_basin_volumes_Å3": {"Ba": 53.4, "Sr": 65.0}}, "structure": {"cell": {"a": 12.53, "b": 12.6, "c": 6.145}, "sites": [["Ba", "2a", 0, 0, 0], ["Ba", "4j", 0, 0.2533, 0.5], ["Sr", "2b", 0.5, 0, 0], ["Sr", "4e", 0.25, 0.25, 0], ["Sr", "4h", 0.2537, 0, 0.5]], "relaxed_in": "r²SCAN", "starting_structure": "a calculated one from the Alexandria database"}, "ground_state": {"method": "r²SCAN", "program": "our DFT code", "energy_above_hull_meV_per_atom": 33, "magnetic_order": "none"}, "notes_on_the_results": {"notes": ["The remaining notes are on the crystal's structure and ground state.", "Started from a learned potential's guess instead, DFT relaxes the crystal into another form, with space group Cmmm and 58.83 Å³ per atom, which is 6 meV per atom lower.", "The crystal lies 33 meV per atom above another structure of this formula, one from Alexandria in space group Cmmm too, with much the same sites but 4% smaller in volume."]}, "run_times": {"this_property": ["Our DFT code, r²SCAN single point with Bader charges (8 atoms, 180 k-points): 27 s on 4 vCPUs (AMD EPYC)."]}}